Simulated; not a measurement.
{"formula": "La6US12", "space_group": "R-3", "property": "orbital make-up of the electronic states", "method": {"name": "r²SCAN+rVV10, with Löwdin's projections of the states", "program": "our DFT code", "known_error": "In our tests on 61 crystals, our DFT code and VASP agreed within 0.05 eV on a centre and 1 point on a share nine times in ten, but another choice of orbitals often changes a share by 10 to 60% of itself, and typically moves a centre by 0.1 eV, or by 0.3 for an early metal's d and 0.7 for a metal's p."}, "notes": ["Our DFT code projects the states on free atoms' orbitals, made orthogonal by Löwdin's method, and our own script averages over energy, so counts and shares are approximate.", "A shell's centre is the mean energy of the middle 80% of its filled states, over all its element's atoms, and its marks are the means around their 10% and 90% points. Its count includes its share of the bonds, so a formally empty shell has one too.", "In reality the 5f states of U are much changed by spin–orbit coupling and by correlation, which are left out, so their figures are only a rough guide.", "The shares of the highest filled and the lowest empty state are means over any states that are degenerate with them. Those within 0.3 eV can differ, since a flatter band nearby can outweigh that state.", "The rest of the states lies in shells that aren't named, such as most elements' outer s, or in no orbital, as between the atoms. Most metals' empty p shells aren't projected on, so their neighbours' counts and shares take in part of that weight.", "The d shells of La and U are wide enough to take in part of the neighbours' states, so their weight in the filled states can be too high.", "The f shell of La is empty in the free atom, so its count is mixed in from other states, and its weight in the filled states depends much on the projection.", "The remaining notes are on the crystal's structure and ground state.", "With spin–orbit coupling a gap in r²SCAN+rVV10 is usually too narrow, so it needn't be nearer the real one than the gap without."], "caution": "The crystal's structure or ground state is in some doubt; see the notes after the results.", "structure": {"cell": {"a": 12.327, "c": 11.819}, "sites": [["La", "18f", 0.0466, 0.266, 0.6384], ["U", "3a", 0, 0, 0], ["S", "18f", 0.0338, 0.2212, 0.3985], ["S", "18f", 0.0531, 0.1958, 0.8847]], "relaxed_in": "r²SCAN+rVV10", "starting_structure": "a calculated one from the Alexandria database"}, "values": {"filled_shells": {"La 5d": {"electrons_per_atom": 1.7, "centre_eV": null, "lower_mark_eV": null, "upper_mark_eV": -0.8}, "La 4f": {"electrons_per_atom": 0.2, "centre_eV": -1.0, "lower_mark_eV": -4.2, "upper_mark_eV": -0.1}, "U 6d": {"electrons_per_atom": 2.9, "centre_eV": null, "lower_mark_eV": null, "upper_mark_eV": -1.7}, "U 5f": {"electrons_per_atom": 2.8, "centre_eV": -1.3, "lower_mark_eV": -2.3, "upper_mark_eV": -0.6}, "S 3p": {"electrons_per_atom": 4.6, "centre_eV": -1.62, "lower_mark_eV": -3.0, "upper_mark_eV": -0.4}}, "shares_within_0.3_eV_of_the_valence_band_top_percent": {"S 3p": 84, "La 5d": 6, "La 4f": 6, "U 5f": 1, "the rest": 3}, "shares_within_0.3_eV_of_the_conduction_band_bottom_percent": {"U 5f": 98, "S 3p": 1}, "shares_of_the_highest_filled_state_percent": {"S 3p": 85, "La 4f": 7, "La 5d": 5, "U 5f": 1, "the rest": 3}, "shares_of_the_lowest_empty_state_percent": {"U 5f": 98, "La 5d": 1, "the rest": 1}}, "ground_state": {"method": "r²SCAN+rVV10", "program": "our DFT code", "energy_above_hull_meV_per_atom": 77, "magnetic_order": "none"}, "notes_on_the_results": {"notes": ["Part of La 5d lies far down, among the s bands, which pull its lower mark down to −11.0 eV, and can pull its centre too, which comes out at −2.94 eV, so neither is given as a value.", "Part of U 6d lies far down, among the s bands, which pull its lower mark down to −11.7 eV, and can pull its centre too, which comes out at −4.49 eV, so neither is given as a value.", "Energies are from the valence-band top, and states are counted down to −12 eV, or −17 for La 5d, U 6d and S 3p. A shell may have gaps between its marks, so its centre is a mean and needn't be a level. Weight in a distant band can pull a mark far out, and the centre too.", "The remaining notes are on the crystal's structure and ground state.", "At its size, the gap in r²SCAN+rVV10 is typically 20 to 40% too narrow, by our tests, and can be under half the real one."]}, "run_times": {"this_property": ["Our DFT code, r²SCAN+rVV10 single point with density of states (19 atoms, 4×4×4 k-mesh, 7×7×7 k-mesh for the density of states): 56 s on 16 vCPUs (Intel Xeon)."]}}